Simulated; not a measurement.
{"formula": "Pb2NiPdO6", "space_group": "R3", "property": "band gap", "method": {"name": "HSE06, without phonons or spin–orbit coupling, but for the values that name the coupling", "program": "dft", "known_error": "In our tests on 44 magnetic insulators of 3d metals, HSE06 missed the measured gap, mostly an edge of absorption, by 0.7 eV on average, and was usually too wide."}, "notes": ["Whether the gap is direct is judged in the zone of the magnetic cell, which is twice as large as the crystal's primitive cell and folds its bands.", "HSE06 can hold up moments and open a false gap in a compound that is really a metal, as many with one d electron or a mixed valence are.", "That is with the moments along c, and is only an estimate, since a magnet's band edges may be other states in the two methods.", "The remaining notes are on the crystal's structure and ground state.", "r²SCAN+U can choose the wrong magnetic order, or give one to a crystal that really has none."], "values": {"band_gap_eV": 1.19, "gap_type": "indirect", "least_direct_gap_eV": 1.25, "band_gap_with_spin_orbit_eV": 1.15, "sizes_of_the_largest_moments_within_atomic_spheres_μB": {"Ni": 1.68}}, "structure": {"cell": {"a": 5.52, "c": 14.135}, "sites": [["Pb", "3a", 0, 0, 0], ["Pb", "3a", 0, 0, 0.4764], ["Ni", "3a", 0, 0, 0.2159], ["Pd", "3a", 0, 0, 0.7059], ["O", "9b", 0.0551, 0.7085, 0.2864], ["O", "9b", 0.0994, 0.3453, 0.7798]], "relaxed_in": "r²SCAN+U (U = 2.4 eV on Ni)", "starting_structure": "a calculated one from the Alexandria database"}, "ground_state": {"method": "r²SCAN+U", "program": "dft", "energy_above_hull_meV_per_atom": 84, "band_gap_eV": 0.46, "band_gap_with_spin_orbit_eV": 0.42, "magnetic_order": "antiferromagnetic"}, "notes_on_the_results": {"notes": ["The gap with spin–orbit coupling is HSE06's, less the 0.04 eV that the coupling takes from the gap in r²SCAN+U on this structure.", "The coupling changes the ground state's gap by at most a third, and on average narrows its direct gaps by under a third of the least one, so the bands are taken not to be inverted by it."]}, "run_times": {"this_property": ["HSE06 single point with band energies (20 atoms, 32 k-points, bands at 8 k-points, spin-polarised): 2.7 min on 16 vCPUs (Intel Xeon)."]}}